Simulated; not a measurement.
{"formula": "MnTi4S8", "space_group": "C2/m", "property": "band gap", "method": {"name": "HSE06, without phonons or spin–orbit coupling", "program": "dft", "known_error": "In our tests HSE06 left no gap in two magnets that are measured to have one of about 1 eV or more."}, "notes": ["The calculation keeps the crystal's symmetry, so it could miss a gap that needs orbitals or charges to order, or atoms to pair.", "The remaining notes are on the crystal's structure and ground state.", "Without a U, r²SCAN can turn an insulating sulfide or selenide with moments into a metal, as r²SCAN did GaV₄S₈ in our tests, though most such metals had no gap in HSE06 either.", "r²SCAN can give a metal moments that are too large, or that the real one lacks, and can choose the wrong order."], "caution": "The crystal's structure or ground state is in some doubt; see the notes after the results.", "values": {"band_gap_eV": 0.0}, "structure": {"cell": {"a": 12.739, "b": 6.861, "c": 11.896, "beta": 108.04}, "sites": [["Mn", "2a", 0, 0, 0], ["Mn", "2d", 0, 0.5, 0.5], ["Ti", "4e", 0.25, 0.25, 0], ["Ti", "4f", 0.25, 0.25, 0.5], ["Ti", "4i", 0.2494, 0, 0.741], ["Ti", "4i", 0.2504, 0, 0.2495], ["S", "4i", 0.1326, 0, 0.8776], ["S", "4i", 0.1352, 0, 0.378], ["S", "4i", 0.3655, 0, 0.1214], ["S", "4i", 0.371, 0, 0.6234], ["S", "8j", 0.1299, 0.2497, 0.6271], ["S", "8j", 0.132, 0.2498, 0.128]], "relaxed_in": "r²SCAN", "starting_structure": "a calculated one from the Alexandria database"}, "ground_state": {"method": "r²SCAN", "program": "dft", "energy_above_hull_meV_per_atom": 27, "band_gap_eV": 0.0, "magnetic_order": "ferrimagnetic", "kind_of_order_is_decided_in_this_method": false}, "notes_on_the_results": {"notes": ["Neither spin has a gap at the Fermi level in HSE06.", "The remaining notes are on the crystal's structure and ground state.", "The crystal's relaxation began in space group R-3m with 13 atoms in the primitive cell, and didn't keep that symmetry.", "The crystal lies 27 meV per atom above another structure of this formula, one built by analogy with a form of FeTi₄S₈, in space group C2/m too but with its atoms arranged differently.", "The magnetic order is undecided, since the runs disagree on how the lowest states rank.", "Against the structure on which the magnetic orders were first compared, the lowest one's relaxation shifts atoms by up to 0.11 Å."]}, "run_times": {"this_property": ["HSE06 single point with band energies, 2 runs (26 atoms, 32 k-points, bands at 4 k-points, spin-polarised): 3.4 to 6.5 min each on 32 vCPUs (Intel Xeon).", "PBEsol+U single point, 2 runs (26 atoms, 9 k-points, spin-polarised): 33 to 49 s each on 4 vCPUs (Intel Xeon).", "PBEsol+U search for the lowest filling of the orbitals (26 atoms, 9 k-points, spin-polarised, light settings): 4.8 min on 4 vCPUs (Intel Xeon).", "Together these used 5.7 vCPU-hours."]}}